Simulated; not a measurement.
{"formula": "CsMgTiF6", "space_group": "Imma", "property": "magnetic ground state among collinear orders", "method": {"name": "r²SCAN+U (U = 1.4 eV on Ti)", "program": "dft", "known_error": "On oxides and halides with a U in our tests, it told rightly whether a magnet has a net moment or is an antiferromagnet in 158 of 184, missed measured ordered moments by 0.3 μB on average, and gave an order to 10 of 11 that really have none. Its competing phases and elements may have used any of our builds. Put on one zero, their energies agreed within 0.13 meV per atom in nine of ten, but about one magnetic run in fifty ended in another state."}, "notes": ["The moments are spins alone, and a site's is that within a sphere whose radius is about 0.4 of its atom's shortest bond.", "In our tests on five chlorides and bromides, the gap in r²SCAN with a U was up to 1.5 eV too narrow. We have tested no fluoride, whose gap may be several eV too narrow.", "A U can give moments to a compound with one d electron that really has none, as it does the metal SrVO₃, and VO₂, whose ions really pair."], "caution": "Some of these results are doubtful; see the notes after them.", "structure": {"cell": {"a": 7.35, "b": 7.438, "c": 10.355}, "sites": [["Cs", "4e", 0, 0.25, 0.6085], ["Mg", "4c", 0.25, 0.25, 0.25], ["Ti", "4a", 0, 0, 0], ["F", "4e", 0, 0.25, 0.3101], ["F", "4e", 0, 0.25, 0.9231], ["F", "16j", 0.1962, 0.0589, 0.1201]], "relaxed_in": "r²SCAN+U (U = 1.4 eV on Ti)", "starting_structure": "a calculated one from the Alexandria database"}, "values": {"magnetic_order": "ferromagnetic", "kind_of_order_is_decided_in_this_method": false, "net_moment_μB_per_formula_unit": 1.0, "magnetisation_T": 0.082, "site_moments_μB": {"Ti": 0.72}, "list_of_orders": [{"order": "parallel spins", "energy_meV_per_magnetic_atom": 0}, {"order": "spins opposed in none of the Ti–Ti pairs at 3.72 Å, half at 6.35 Å and 3/5 at 7.36 Å", "energy_meV_per_magnetic_atom": 0.0}, {"order": "spins opposed in none of the Ti–Ti pairs at 3.72 Å, all at 6.35 Å and 4/5 at 7.36 Å", "energy_meV_per_magnetic_atom": 0.0}, {"order": "spins opposed in half of the Ti–Ti pairs at 3.72 Å, half at 6.35 Å and 2/5 at 7.36 Å", "energy_meV_per_magnetic_atom": 1.1}, {"order": "spins opposed in all of the Ti–Ti pairs at 3.72 Å, none at 6.35 Å and 4/5 at 7.36 Å", "energy_meV_per_magnetic_atom": 2.3}]}, "ground_state": {"method": "r²SCAN+U", "program": "dft", "energy_above_hull_meV_per_atom": 0}, "notes_on_the_results": {"notes": ["By their coarse meshes of k-points, the list's energies can be several meV off.", "The magnetic order is undecided, since the lowest states are too close to rank with confidence. One of them has opposed spins and no net moment, and the values are for another.", "This is the lowest state found from ten collinear starts. The list's distances and energies, per Ti, are from rougher runs with fewer k-points, on the structure relaxed from parallel spins. With the full k-points, and relaxed only where that promised a gain, the best other state lies within 0.1 meV per Ti of it. In the rougher runs, an opposed order at +2.3 meV per Ti has a gap in r²SCAN+U that is 0.16 eV wider than parallel spins'. The list leaves out further states, from +1.1 up.", "The electrons with a U may settle in several states, and this is the lowest that a search found in this cell. A run that starts from free atoms' orbitals, with high parallel spins, ends instead in another insulating state. That lies 41 meV per atom above the lowest state that a search of the orbitals finds, with both on a starting guess that a learned potential had relaxed and DFT hadn't."]}}